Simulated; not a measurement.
{"formula": "ZnGa4As4S", "space_group": "R3m", "property": "electric field gradients and quadrupole couplings", "method": {"name": "r²SCAN", "program": "dft", "known_error": "In our tests on 74 crystals, 83 quadrupole couplings of various elements lay typically 10% from the measured ones, and within 25% four times in five, though small ones can be far off."}, "notes": ["The gradients are for atoms at rest. Vzz is the tensor's principal value of largest size. A coupling is the size of eQVzz/h, for the isotope's tabulated quadrupole moment Q (Stone, IAEA, INDC(NDS)-0833, 2021). A site's number counts its element's sites in the structure's order."], "values": {"sites": {"Zn": {"Vzz_1e21_V_per_m2": -4.1, "asymmetry": 0.0, "isotope": "67Zn", "quadrupole_coupling_size_MHz": 12.1, "highest_NQR_line_MHz": 3.63}, "Ga1": {"Vzz_1e21_V_per_m2": 1.86, "asymmetry": 0.0, "isotope": "69Ga", "quadrupole_coupling_size_MHz": 7.7, "highest_NQR_line_MHz": 3.85}, "Ga2": {"Vzz_1e21_V_per_m2": 2.86, "asymmetry": 0.0, "isotope": "69Ga", "quadrupole_coupling_size_MHz": 11.8, "highest_NQR_line_MHz": 5.91}, "Ga3": {"Vzz_1e21_V_per_m2": 1.79, "asymmetry": 0.0, "isotope": "69Ga", "quadrupole_coupling_size_MHz": 7.4, "highest_NQR_line_MHz": 3.7}, "Ga4": {"Vzz_1e21_V_per_m2": 1.75, "asymmetry": 0.0, "isotope": "69Ga", "quadrupole_coupling_size_MHz": 7.23, "highest_NQR_line_MHz": 3.61}, "As1": {"Vzz_1e21_V_per_m2": -0.83, "asymmetry": 0.0, "Vzz_axis": "along c (towards a neighbouring Ga)", "isotope": "75As", "quadrupole_coupling_size_MHz": 6.26, "highest_NQR_line_MHz": 3.13}, "As2": {"Vzz_1e21_V_per_m2": -0.86, "asymmetry": 0.0, "Vzz_axis": "along c (towards a neighbouring Ga)", "isotope": "75As", "quadrupole_coupling_size_MHz": 6.47, "highest_NQR_line_MHz": 3.24}, "As3": {"Vzz_1e21_V_per_m2": -0.97, "asymmetry": 0.0, "Vzz_axis": "along c (towards a neighbouring Ga)", "isotope": "75As", "quadrupole_coupling_size_MHz": 7.27, "highest_NQR_line_MHz": 3.64}, "As4": {"Vzz_1e21_V_per_m2": -3.17, "asymmetry": 0.0, "Vzz_axis": "along c (towards a neighbouring Zn)", "isotope": "75As", "quadrupole_coupling_size_MHz": 23.8, "highest_NQR_line_MHz": 11.9}, "S": {"Vzz_1e21_V_per_m2": 2.98, "asymmetry": 0.0, "isotope": "33S", "quadrupole_coupling_size_MHz": 5.0, "highest_NQR_line_MHz": 2.5}}}, "structure": {"cell": {"a": 3.977, "c": 48.605}, "sites": [["Zn", "3a", 0, 0, 0], ["Ga", "3a", 0, 0, 0.1994], ["Ga", "3a", 0, 0, 0.3978], ["Ga", "3a", 0, 0, 0.6003], ["Ga", "3a", 0, 0, 0.7985], ["As", "3a", 0, 0, 0.1486], ["As", "3a", 0, 0, 0.5495], ["As", "3a", 0, 0, 0.7477], ["As", "3a", 0, 0, 0.9505], ["S", "3a", 0, 0, 0.3501]], "relaxed_in": "r²SCAN", "starting_structure": "a calculated one, made by putting other elements into a structure from the Materials Project or the Crystallography Open Database and relaxing it with the learned potential PET-OMat"}, "ground_state": {"method": "r²SCAN", "program": "dft", "energy_above_hull_meV_per_atom": 22, "magnetic_order": "none"}, "notes_on_the_results": {"notes": ["By Löwdin's projections, As2's p orbital along the axis of Vzz holds 1.23 electrons, and the two across it 1.20 each on average; As3's p orbital along the axis of Vzz holds 1.23 electrons, and the two across it 1.21 each on average; As4's p orbital along the axis of Vzz holds 1.44 electrons, and the two across it 1.22 each on average. These counts move charge from anions to cations, so they compare only between sites with like neighbours, and to about 0.03 electron. They can explain a change of tens of percent in a gradient, but no smaller one.", "The remaining notes are on the crystal's structure and ground state.", "At its size, the gap in r²SCAN is typically 20 to 40% too narrow, by our tests, and can be under half the real one."]}, "run_times": {"this_property": ["r²SCAN single point with electric field gradients (10 atoms, 200 k-points): 24 s on 4 vCPUs (Intel Xeon).", "r²SCAN single point (10 atoms, 200 k-points): 23 s on 4 vCPUs (AMD EPYC).", "Together these used 3.1 vCPU-minutes."]}}